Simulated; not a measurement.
{"formula": "Zn3As2", "space_group": "P4_2/nmc", "property": "the gap, split-off energies, and Rashba and valley splittings of an insulator", "method": {"name": "a study of the band edges with spin–orbit coupling, starting from the crystal as relaxed in r²SCAN", "program": "dft", "settings": {"functional": "r2SCAN"}, "run_in": "r²SCAN with spin–orbit coupling", "as_run": ["The DFT code calculated the crystal again in r²SCAN with spin–orbit coupling, self-consistently and with no atom moved."], "in_general": "The DFT code finds the band edges self-consistently with spin–orbit coupling, on the ground state's structure. A Rashba or other linear coefficient is half the slope at which the spins' branches part, from where time reversal joins them. In r²SCAN, split-off energies lie typically 5% under the measurements in Carrier and Wei (arXiv:cond-mat/0403409). One giant Rashba splitting matches Sakano's photoemission (arXiv:1205.3005). The gaps are too narrow. The DFT code gives the levels and spins. Our own scripts take their differences and slopes, and take the crystal field out of a split-off energy by Hopfield's model."}, "notes": ["The DFT code calculated the crystal again in r²SCAN with spin–orbit coupling, self-consistently and with no atom moved.", "The crystal has an inversion, which with time reversal keeps every level twofold, so no band's spins are split."], "structure": {"origin_choice": 2, "cell": {"a": 8.316, "c": 11.736}, "sites": [["Zn", "8g", 0.25, 0.0302, 0.136], ["Zn", "8g", 0.25, 0.5029, 0.3951], ["Zn", "8g", 0.25, 0.5285, 0.8607], ["As", "4c", 0.75, 0.25, 0.0022], ["As", "4d", 0.25, 0.25, 0.4962], ["As", "8f", 0.002, 0.998, 0.25]], "relaxed_in": "r²SCAN", "starting_structure": "a calculated one from the Materials Project"}, "values": {"band_gap_with_spin–orbit_coupling_in_r²SCAN_in_eV": 0.13, "split-off_energy_of_the_valence_edge_in_r²SCAN_in_eV": 0.263, "spin_splitting_at_the_valence_edge_in_r²SCAN_in_meV": 0, "linear_coefficient_of_the_valence_edge's_spin_splitting_in_r²SCAN_in_eV_Å": 0, "share_of_Rashba's_pattern_in_the_valence_edge's_spins_in_r²SCAN_in_%": 0, "share_of_the_valence_edge's_spins_on_one_axis_in_r²SCAN_in_%": null, "overall_share_of_the_valence_edge's_spins_on_one_axis_in_r²SCAN_in_%": null, "split-off_energy_of_the_conduction_edge_in_r²SCAN_in_eV": null, "spin_splitting_at_the_conduction_edge_in_r²SCAN_in_meV": 0, "linear_coefficient_of_the_conduction_edge's_spin_splitting_in_r²SCAN_in_eV_Å": 0, "share_of_Rashba's_pattern_in_the_conduction_edge's_spins_in_r²SCAN_in_%": 0, "share_of_the_conduction_edge's_spins_on_one_axis_in_r²SCAN_in_%": null, "overall_share_of_the_conduction_edge's_spins_on_one_axis_in_r²SCAN_in_%": null, "valley_splitting_of_the_valence_edge_in_r²SCAN_in_meV": 0}, "notes_on_the_results": {"notes": ["Band gap with the coupling: 0.13 eV, direct, at Γ, against 0.22 eV without it.", "Without the coupling, the valence edge at Γ has three levels within 19 meV. With it, the second pair of levels there lies 19 meV lower than the first, and the third 273 meV lower. That fits one threefold level which the crystal field has split, with a split-off energy of 263 meV, though the levels' orbitals weren't examined.", "Without the coupling, the conduction edge isn't a threefold level that lies clear of the other bands, so it gets no split-off energy."]}, "run_times": {"this_calculation": ["r²SCAN+SOC single point with band energies (40 atoms, 36 k-points, with a search for the band edges over many further k-points): 65 min on 16 vCPUs (AMD EPYC)."]}}